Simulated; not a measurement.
{"formula": "CoGaRhO4", "space_group": "P4_122", "property": "refractive index and optical absorption", "method": {"name": "r²SCAN+U by independent particles, moved to HSE06's gap, without excitons, local fields, phonons or spin–orbit coupling", "program": "dft", "known_error": "We have no test on magnets, and in our tests on 54 other crystals with direct gaps over 1.2 eV, it missed the refractive index measured below the gap by 3% on average."}, "notes": ["In a magnet one shift for all transitions is crude, and those within an ion's own shell, which colour many such crystals, are missing.", "The onsets share the error of HSE06's gap. In our tests on 44 magnetic insulators of 3d metals, HSE06 missed the measured gap, mostly an edge of absorption, by 0.7 eV on average, and was usually too wide.", "The remaining notes are on the crystal's structure and ground state.", "In our tests on oxides, the gap in r²SCAN with a U missed measured ones by 0.5 eV on average, and was about as often too wide as too narrow.", "r²SCAN+U can choose the wrong magnetic order, or give one to a crystal that really has none."], "values": {"refractive_index_at_long_wavelengths": 2.18, "electronic_permittivity": 4.77, "refractive_index_at_589_nm": 2.25, "refractive_index_at_589_nm_by_polarisation": {"across c": 2.25, "along c": 2.27}, "birefringence_at_long_wavelengths": 0.012, "birefringence_at_589_nm": 0.017, "abbe_number": 22, "onset_of_direct_absorption_at_1_per_μm_eV": 3.68, "onset_above_band_gap_eV": 0.17, "onset_of_direct_absorption_at_10_per_μm_eV": 4.05, "direct_absorption_at_589_nm_per_μm": 0, "efficiency_of_an_ideal_solar_cell_0.5_μm_thick_by_direct_absorption_percent": 0.6}, "structure": {"cell": {"a": 5.971, "c": 8.431}, "sites": [["Co", "4c", 0.2536, 0.2536, 0.375], ["Ga", "4a", 0, 0.2431, 0], ["Rh", "4b", 0.5, 0.2429, 0], ["O", "8d", 0.0161, 0.2428, 0.7636], ["O", "8d", 0.2432, 0.4702, 0.9917]], "relaxed_in": "r²SCAN+U (U = 2.3 eV on Co)", "starting_structure": "a calculated one from the Open Quantum Materials Database"}, "ground_state": {"method": "r²SCAN+U", "program": "dft", "energy_above_hull_meV_per_atom": 0, "magnetic_order": "antiferromagnetic"}, "notes_on_the_results": {"notes": ["Every transition is moved up by 1.55 eV, which makes the least direct gap 3.59 eV, as in HSE06. The band gap in HSE06 is 3.51 eV, and without phonons nothing is absorbed between the two.", "The transition across r²SCAN+U's least direct gap, at M, is forbidden or nearly so: its Kane energy 2|p|²/m is under 0.01 eV. The first transition at that point whose mean Kane energy is 1 eV or more lies 2.41 eV higher.", "Some polarisation reaches 1 per μm at 3.66 eV, and at 3.82 eV all of them do, a spread of 0.16 eV. By axis, it is first reached at 3.66 eV across c and 3.82 eV along c.", "Up to 11 eV, the mean ε₂, smoothed by 0.1 eV, has peaks of 3.4 at 5.5 eV and 6.8 at 7.6 eV."]}, "run_times": {"this_property": ["HSE06 single point with band energies (28 atoms, 32 k-points, bands at 1 k-point, spin-polarised): 1.7 min on 16 vCPUs (AMD EPYC).", "r²SCAN+U single point with independent-particle optics (28 atoms, 150 k-points, 75-point k-mesh for the optics, 253 bands, k·p interpolation between the k-points, spin-polarised): 2.3 min on 16 vCPUs (AMD EPYC).", "r²SCAN+U single point with independent-particle optics (28 atoms, 150 k-points, 1 k-point for the optics, 78 empty bands, spin-polarised): 2.5 min on 16 vCPUs (AMD EPYC).", "Together these used 1.7 vCPU-hours."]}}